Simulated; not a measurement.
{"formula": "C10H14AuF3N5O2P", "space_group": "P-1", "property": "electric field gradients and quadrupole couplings", "method": {"name": "r²SCAN+rVV10", "program": "dft", "known_error": "These runs use's own PAW data, which differ from the ground state's."}, "notes": ["The gradients are for atoms at rest. Vzz is the tensor's principal value of largest size. A coupling is the size of eQVzz/h, for the isotope's tabulated quadrupole moment Q (Stone, IAEA, INDC(NDS)-0833, 2021). A site's number counts its element's sites in the structure's order.", "Spin–orbit coupling is left out, which can move the gradients at and beside Au. In our tests it moved some heavy elements' by next to nothing, and Bi's in Bi₂Se₃ by over half.", "Our tests had no ²H, and no ¹⁴N in a molecule. Where water or a CH₃, NH₃ or NH₄ group turns, a measured coupling is an average, and can be far smaller.", "The remaining notes are on the crystal's structure and ground state.", "In a crystal of molecules, the gap in r²SCAN+rVV10 was typically 35 to 45% narrower than by G₀W₀ in our tests."], "caution": "Some of these results are doubtful; see the notes after them.", "structure": {"cell": {"a": 6.825, "b": 7.585, "c": 15.252, "alpha": 104.66, "beta": 103.03, "gamma": 93.37}, "sites": [["Au", "2i", 0.234, 0.4045, 0.1802], ["C", "2i", 0.1075, 0.4727, 0.3875], ["C", "2i", 0.1458, 0.0946, 0.2972], ["C", "2i", 0.2252, 0.9276, 0.056], ["C", "2i", 0.2379, 0.6313, 0.0374], ["C", "2i", 0.2576, 0.3428, 0.977], ["C", "2i", 0.2623, 0.6094, 0.9474], ["C", "2i", 0.2754, 0.7649, 0.9142], ["C", "2i", 0.3156, 0.1202, 0.5956], ["C", "2i", 0.3207, 0.1746, 0.7016], ["C", "2i", 0.4997, 0.3511, 0.3839], ["P", "2i", 0.2435, 0.3302, 0.3135], ["O", "2i", 0.307, 0.3412, 0.7351], ["O", "2i", 0.3421, 0.0498, 0.7403], ["N", "2i", 0.2181, 0.7903, 0.0951], ["N", "2i", 0.2365, 0.4617, 0.0548], ["N", "2i", 0.2529, 0.9249, 0.9714], ["N", "2i", 0.274, 0.4262, 0.9112], ["N", "2i", 0.3087, 0.7595, 0.8302], ["H", "2i", -0.0127, 0.067, 0.2584], ["H", "2i", 0.0489, 0.5321, 0.651], ["H", "2i", 0.1112, 0.4255, 0.4497], ["H", "2i", 0.1585, 0.0691, 0.3656], ["H", "2i", 0.1777, 0.6149, 0.4083], ["H", "2i", 0.2065, 0.0619, 0.0982], ["H", "2i", 0.2329, 0.0027, 0.2581], ["H", "2i", 0.2608, 0.196, 0.9673], ["H", "2i", 0.2905, 0.3679, 0.8436], ["H", "2i", 0.3301, 0.8772, 0.8116], ["H", "2i", 0.3338, 0.6397, 0.7895], ["H", "2i", 0.4199, 0.7517, 0.653], ["H", "2i", 0.4223, 0.5124, 0.6043], ["H", "2i", 0.497, 0.3238, 0.4506], ["F", "2i", 0.2068, 0.2253, 0.5485], ["F", "2i", 0.2376, 0.9455, 0.5519], ["F", "2i", 0.5063, 0.142, 0.5847]], "relaxed_in": "r²SCAN+rVV10", "starting_structure": "a measured one from the Crystallography Open Database"}, "values": {"sites": {"Au": {"Vzz_1e21_V_per_m2": -72.2, "asymmetry": 0.09, "Vzz_axis": "along its bonds to N and P", "isotope": "197Au", "quadrupole_coupling_size_MHz": 955, "highest_NQR_line_MHz": 478}, "C1": {"Vzz_1e21_V_per_m2": 0.9, "asymmetry": 0.23}, "C2": {"Vzz_1e21_V_per_m2": 1.15, "asymmetry": 0.34}, "C3": {"Vzz_1e21_V_per_m2": 3.05, "asymmetry": 0.7}, "C4": {"Vzz_1e21_V_per_m2": -1.98, "asymmetry": 0.81}, "C5": {"Vzz_1e21_V_per_m2": -3.12, "asymmetry": 0.66}, "C6": {"Vzz_1e21_V_per_m2": -1.96, "asymmetry": 0.71}, "C7": {"Vzz_1e21_V_per_m2": 2.76, "asymmetry": 0.35}, "C8": {"Vzz_1e21_V_per_m2": -4.68, "asymmetry": 0.04}, "C9": {"Vzz_1e21_V_per_m2": 3.3, "asymmetry": 0.33}, "C10": {"Vzz_1e21_V_per_m2": 0.87, "asymmetry": 0.33}, "P": {"Vzz_1e21_V_per_m2": -4.86, "asymmetry": 0.13}, "O1": {"Vzz_1e21_V_per_m2": -11.9, "asymmetry": 0.56, "isotope": "17O", "quadrupole_coupling_size_MHz": 7.34, "highest_NQR_line_MHz": 2.09}, "O2": {"Vzz_1e21_V_per_m2": -13.4, "asymmetry": 0.32, "isotope": "17O", "quadrupole_coupling_size_MHz": 8.29, "highest_NQR_line_MHz": 2.44}, "N1": {"Vzz_1e21_V_per_m2": -7.73, "asymmetry": 0.06, "isotope": "14N", "quadrupole_coupling_size_MHz": 3.82, "highest_NQR_line_MHz": 2.92}, "N2": {"Vzz_1e21_V_per_m2": 3.46, "asymmetry": 0.46, "isotope": "14N", "quadrupole_coupling_size_MHz": 1.71, "highest_NQR_line_MHz": 1.48}, "N3": {"Vzz_1e21_V_per_m2": -7.73, "asymmetry": 0.22, "isotope": "14N", "quadrupole_coupling_size_MHz": 3.82, "highest_NQR_line_MHz": 3.08}, "N4": {"Vzz_1e21_V_per_m2": 3.64, "asymmetry": 0.84, "isotope": "14N", "quadrupole_coupling_size_MHz": 1.8, "highest_NQR_line_MHz": 1.73}, "N5": {"Vzz_1e21_V_per_m2": -7.45, "asymmetry": 0.29, "isotope": "14N", "quadrupole_coupling_size_MHz": 3.68, "highest_NQR_line_MHz": 3.03}, "H1": {"Vzz_1e21_V_per_m2": 2.7, "asymmetry": 0.02, "isotope": "2H", "quadrupole_coupling_size_MHz": 0.186, "highest_NQR_line_MHz": 0.14}, "H2": {"Vzz_1e21_V_per_m2": 2.7, "asymmetry": 0.02, "isotope": "2H", "quadrupole_coupling_size_MHz": 0.187, "highest_NQR_line_MHz": 0.141}, "H3": {"Vzz_1e21_V_per_m2": 2.71, "asymmetry": 0.01, "isotope": "2H", "quadrupole_coupling_size_MHz": 0.187, "highest_NQR_line_MHz": 0.141}, "H4": {"Vzz_1e21_V_per_m2": 2.69, "asymmetry": 0.02, "isotope": "2H", "quadrupole_coupling_size_MHz": 0.186, "highest_NQR_line_MHz": 0.14}, "H5": {"Vzz_1e21_V_per_m2": 2.7, "asymmetry": 0.01, "isotope": "2H", "quadrupole_coupling_size_MHz": 0.187, "highest_NQR_line_MHz": 0.141}, "H6": {"Vzz_1e21_V_per_m2": 2.58, "asymmetry": 0.11, "isotope": "2H", "quadrupole_coupling_size_MHz": 0.179, "highest_NQR_line_MHz": 0.139}, "H7": {"Vzz_1e21_V_per_m2": 2.59, "asymmetry": 0.03, "isotope": "2H", "quadrupole_coupling_size_MHz": 0.179, "highest_NQR_line_MHz": 0.135}, "H8": {"Vzz_1e21_V_per_m2": 2.26, "asymmetry": 0.12, "isotope": "2H", "quadrupole_coupling_size_MHz": 0.156, "highest_NQR_line_MHz": 0.122}, "H9": {"Vzz_1e21_V_per_m2": 2.06, "asymmetry": 0.19, "isotope": "2H", "quadrupole_coupling_size_MHz": 0.143, "highest_NQR_line_MHz": 0.114}, "H10": {"Vzz_1e21_V_per_m2": 3.12, "asymmetry": 0.18, "isotope": "2H", "quadrupole_coupling_size_MHz": 0.216, "highest_NQR_line_MHz": 0.172}, "H11": {"Vzz_1e21_V_per_m2": 3.4, "asymmetry": 0.2, "isotope": "2H", "quadrupole_coupling_size_MHz": 0.235, "highest_NQR_line_MHz": 0.188}, "H12": {"Vzz_1e21_V_per_m2": 2.59, "asymmetry": 0.01, "isotope": "2H", "quadrupole_coupling_size_MHz": 0.179, "highest_NQR_line_MHz": 0.135}, "H13": {"Vzz_1e21_V_per_m2": 2.72, "asymmetry": 0.01, "isotope": "2H", "quadrupole_coupling_size_MHz": 0.188, "highest_NQR_line_MHz": 0.141}, "H14": {"Vzz_1e21_V_per_m2": 2.7, "asymmetry": 0.01, "isotope": "2H", "quadrupole_coupling_size_MHz": 0.187, "highest_NQR_line_MHz": 0.141}, "F1": {"Vzz_1e21_V_per_m2": 26.7, "asymmetry": 0.06}, "F2": {"Vzz_1e21_V_per_m2": 27.0, "asymmetry": 0.05}, "F3": {"Vzz_1e21_V_per_m2": 26.7, "asymmetry": 0.05}}}, "ground_state": {"method": "r²SCAN+rVV10", "program": "dft", "energy_above_hull_meV_per_atom": 289, "magnetic_order": "none"}, "notes_on_the_results": {"notes": ["By Löwdin's projections in the DFT code, Au's d orbitals hold 9.63 electrons, and dxy + dx²−y² − (dxz + dyz)/2 − dz² is +0.30, with z along the axis of Vzz. These counts move charge from anions to cations, so they compare only between sites with like neighbours, and to about 0.03 electron. A positive imbalance makes Vzz more positive, but uneven p orbitals, which aren't counted, often outweigh it.", "The gradient at Au is less sure than the known error says. Those of linear gold(I) were 11 to 38% too small, and those of square-planar gold(III) up to 1.9 mm/s off, most of all where the measured one is near zero.", "Where the asymmetry is near 1, Vzz's sign and axis say little.", "The remaining notes are on the crystal's structure and ground state.", "Its volume ends 9% smaller than in the measured structure from which it began. The calculation leaves out thermal and zero-point expansion."]}, "run_times": {"this_property": ["r²SCAN+rVV10 single point with electric field gradients (72 atoms, 60 k-points): 71 s on 4 vCPUs (Intel Xeon).", "r²SCAN+rVV10 single point (72 atoms, 60 k-points): 66 s on 16 vCPUs (Intel Xeon).", "Together these used 22 vCPU-minutes."]}}